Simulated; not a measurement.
{"formula": "V5CoRu6", "space_group": "Cmmm", "property": "magnetocrystalline anisotropy and orbital moments", "method": {"name": "r²SCAN with spin–orbit coupling, in the projected form, by second variation, summed by tetrahedra", "program": "dft", "known_error": "On 20 ferromagnetic metals in our tests, given their measured structures and orders, it had the measured easy direction for 16 and the anisotropy constant within a factor of two for 10, but another order can reverse its sign. r²SCAN has no unique form for spins that can tilt. On 60 random magnets with small cells, in the DFT code but with smearing, older PAW data and coarser k-meshes, the spin–orbit part in its multicollinear form, which we trust less, differed from the projected form's by a median of 21%, and had the other sign for 6. In the projected form, second variation came within 10% of self-consistent runs for 56 of the 58 of those that had both."}, "notes": ["In the calculated order, spins are opposed in all of the Co–V3 pairs at 2.92 Å and in all of the Co–V1 pairs at 2.98 Å. An element's sites are numbered as they come in the structure. The real crystal's pattern can be another.", "The anisotropy is for 0 K, and includes the dipolar energy. We haven't tested the orbital moments against measurements.", "The remaining notes are on the crystal's structure and ground state.", "r²SCAN puts the magnetic metals Cr, Fe and Co too low in energy beside many of their compounds, so one that has been made can seem unstable, most of all where that element is among its competing phases.", "r²SCAN can give a metal moments that are too large, or that the real one lacks, and can choose the wrong order."], "caution": "Some of these results are doubtful; see the notes after them.", "values": {"anisotropy_constant_MJ_per_m3": 0.0059, "anisotropy_energy_meV_per_magnetic_atom": 0.001, "easy_axis": "a", "hard_axis": "b", "direction_is_clear_of_the_k_point_error": false, "orbital_moments_μB": {"spins along a": {"V1": -0.007, "V2": -0.008, "V3": -0.006, "Co": 0.078, "Ru1": 0.016, "Ru2": 0.016}, "spins along c": {"V1": 0.0, "V2": -0.002, "V3": -0.012, "Co": 0.08, "Ru1": 0.021, "Ru2": 0.012}}}, "structure": {"cell": {"a": 4.227, "b": 12.644, "c": 5.96}, "sites": [["V", "2a", 0, 0, 0], ["V", "4i", 0, 0.3332, 0], ["V", "4j", 0, 0.3402, 0.5], ["Co", "2d", 0, 0, 0.5], ["Ru", "4l", 0, 0.5, 0.2469], ["Ru", "8n", 0, 0.1702, 0.2515]], "relaxed_in": "r²SCAN", "starting_structure": "a calculated one from the Alexandria database"}, "ground_state": {"method": "r²SCAN", "program": "dft", "energy_above_hull_meV_per_atom": 29, "magnetic_order": "ferrimagnetic"}, "notes_on_the_results": {"notes": ["Spin–orbit coupling is added to the collinear state by second variation. In r²SCAN the spin moments within atomic spheres are V1 −0.67, V2 −0.72, V3 −0.56, Co 2.11, Ru1 0.41, Ru2 0.25 μB. The magnetic atoms are taken to be those of V1, V2, V3 and Co.", "The easiest direction comes out as a. Spins along c cost 0.0010 meV per magnetic atom more, and along b, the hardest, 0.0070. The barrier between the first two is K = 0.0059 MJ/m³, to within about 0.0224 from the k-points and how they are summed. K is too near its error, so which direction is easier isn't settled.", "In meV per magnetic atom, the energy along c less that along a is made of −0.0011 from spin–orbit coupling in second variation with smearing, −0.0009 from removing the smearing and +0.0029 from the dipolar fields between the atoms (without a sample's shape). Half the change in each element's spin–orbit energy is V +0.0045, Co −0.0028, Ru −0.0021. That splits what two elements cause together equally between them, and would add up to the first part if second order were exact. The shares leave out what removing the smearing adds, so they are at best a rough guide to which element causes the anisotropy.", "Orbital moments are means over a site's atoms, projected on orthogonalised (Löwdin) atomic orbitals, in second variation, and positive where parallel to the atom's spin.", "The elements' parts nearly cancel, so second variation may be far off a self-consistent result.", "The dipolar part is summed over the spin density of the run without spin–orbit coupling. It leaves out each atom's field on itself, taking an atom to be all the points that lie nearest to it. With touching spheres as the atoms, it would be +0.0030 meV per magnetic atom, in place of +0.0029.", "In its projected form, r²SCAN sees the spin density only along the direction that is being tested, so a tilt of the spins away from that direction has no exchange field.", "The finest k-mesh has 2,400 points. The directions' energies are summed on it by tetrahedra, which have no smearing but converge more slowly with the k-mesh. The density, the spin and orbital moments and the elements' shares have a Gaussian smearing of 0.1 eV. The PAW data and the cutoff, of 561 eV, are the defaults of the DFT code."]}, "run_times": {"this_property": ["r²SCAN single point (12 atoms, 300 k-points, spin-polarised): 41 s on 8 vCPUs (Intel Xeon).", "NumPy and SciPy, dipolar sum over the spin density: 7 s on 8 vCPUs (Intel Xeon).", "r²SCAN single point with force-theorem magnetic anisotropy, continued from the converged state (12 atoms, 300 k-points, 2,400-point k-mesh for the non-self-consistent bands, spin-polarised): 5.6 min on 8 vCPUs (Intel Xeon).", "Together these used 51 vCPU-minutes."]}}